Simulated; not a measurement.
{"formula": "Mn4Co4GeSi3", "space_group": "Pm", "property": "orbital make-up of the electronic states", "method": {"name": "r²SCAN, with Löwdin's projections of the states", "program": "our DFT code", "known_error": "In our tests on 61 crystals, our DFT code and VASP agreed within 0.05 eV on a centre and 1 point on a share nine times in ten, but another choice of orbitals often changes a share by 10 to 60% of itself, and typically moves a centre by 0.1 eV, or by 0.3 for an early metal's d and 0.7 for a metal's p."}, "notes": ["Our DFT code projects the states on free atoms' orbitals, made orthogonal by Löwdin's method, and our own script averages over energy, so counts and shares are approximate.", "A shell's centre is the mean energy of the middle 80% of its filled states, over all its element's atoms, and its marks are the means around their 10% and 90% points. Its count includes its share of the bonds, so a formally empty shell has one too.", "Energies are from the Fermi level, and states are counted down to −12 eV, or −17 for Ge 4s, Ge 4p and Si 3p. A shell may have gaps between its marks, so its centre is a mean and needn't be a level. Weight in a distant band can pull a mark far out, and the centre too.", "Densities of states are of both spins, and are converged to about 5%, except beside narrow peaks and in dips. Those at the Fermi level are averaged over about 0.1 eV, so beside a steep edge they take in its tail.", "The rest of the states lies in shells that aren't named, such as most elements' outer s, or in no orbital, as between the atoms. Most metals' empty p shells aren't projected on, so their neighbours' counts and shares take in part of that weight.", "The remaining notes are on the crystal's structure and ground state.", "r²SCAN puts the magnetic metals Cr, Fe and Co too low in energy beside many of their compounds, so one that has been made can seem unstable, most of all where that element is among its competing phases.", "r²SCAN can give a metal moments that are too large, or that the real one lacks, and can choose the wrong order.", "r²SCAN's large moments on Mn made several metals' volumes over 5% too large in our tests."], "structure": {"cell": {"a": 5.806, "b": 3.731, "c": 6.787, "beta": 90.29}, "sites": [["Mn", "1a", 0, 0, 0], ["Mn", "1a", 0.4964, 0, 0.1201], ["Mn", "1b", 0.0368, 0.5, 0.6183], ["Mn", "1b", 0.525, 0.5, 0.4907], ["Co", "1a", 0.3425, 0, 0.75], ["Co", "1a", 0.8521, 0, 0.359], ["Co", "1b", 0.1729, 0.5, 0.2491], ["Co", "1b", 0.6667, 0.5, 0.8723], ["Ge", "1a", 0.7401, 0, 0.6865], ["Si", "1a", 0.2355, 0, 0.4264], ["Si", "1b", 0.2869, 0.5, 0.9307], ["Si", "1b", 0.7882, 0.5, 0.1854]], "relaxed_in": "r²SCAN", "starting_structure": "a calculated one from the Materials Project"}, "values": {"filled_shells": {"Mn 3d": {"electrons_per_atom": 5.7, "centre_eV": -2.97, "lower_mark_eV": -5.0, "upper_mark_eV": -1.3}, "Co 3d": {"electrons_per_atom": 8.0, "centre_eV": -2.28, "lower_mark_eV": -4.4, "upper_mark_eV": -1.0}, "Ge 4s": {"electrons_per_atom": 1.4, "centre_eV": -9.98, "lower_mark_eV": -11.6, "upper_mark_eV": -5.5}, "Ge 4p": {"electrons_per_atom": 3.3, "centre_eV": -4.33, "lower_mark_eV": -6.8, "upper_mark_eV": -1.6}, "Si 3p": {"electrons_per_atom": 3.2, "centre_eV": -4.42, "lower_mark_eV": -6.7, "upper_mark_eV": -1.7}}, "states_at_the_fermi_level_per_eV_per_atom": 0.17, "mean_states_per_eV_per_atom_in_ranges_from_the_fermi_level": {"−1.5 to 0 eV": 0.74, "−0.3 to 0 eV": 0.12, "0 to 0.3 eV": 0.39, "0 to 1.5 eV": 0.62}, "shares_at_the_fermi_level_percent": {"Co 3d": 36, "Mn 3d": 29, "Si 3p": 18, "Ge 4p": 6, "Ge 4s": 1, "the rest": 10}, "states_at_the_fermi_level_per_eV_per_atom_of_its_element": {"Mn 3d": 0.15, "Co 3d": 0.19, "Ge 4s": 0.018, "Ge 4p": 0.13, "Si 3p": 0.12}}, "ground_state": {"method": "r²SCAN", "program": "our DFT code", "energy_above_hull_meV_per_atom": 19, "magnetic_order": "ferromagnetic"}, "notes_on_the_results": {"notes": ["Within 1.5 eV of the Fermi level the density of states, per eV and atom and averaged over about 0.1 eV, is highest (1.59) at the lower end of that range. Within 1.5 eV of the Fermi level it is lowest (0.11) at −0.20 eV."]}, "run_times": {"this_property": ["Our DFT code, r²SCAN single point with density of states (12 atoms, 360 k-points, 2,160-point k-mesh for the density of states, spin-polarised): 3.7 min on 16 vCPUs (AMD EPYC)."]}}